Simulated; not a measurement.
{"formula": "Rb2K3InBr6", "space_group": "C2/m", "property": "electric field gradients and quadrupole couplings", "method": {"name": "r²SCAN+rVV10", "program": "dft", "known_error": "In our tests on 74 crystals, 83 quadrupole couplings of various elements lay typically 10% from the measured ones, and within 25% four times in five, though small ones can be far off."}, "notes": ["The gradients are for atoms at rest. Vzz is the tensor's principal value of largest size. A coupling is the size of eQVzz/h, for the isotope's tabulated quadrupole moment Q (Stone, IAEA, INDC(NDS)-0833, 2021). A site's number counts its element's sites in the structure's order.", "Spin–orbit coupling is left out, which can move the gradients at and beside In. In our tests it moved some heavy elements' by next to nothing, and Bi's in Bi₂Se₃ by over half.", "The remaining notes are on the crystal's structure and ground state.", "The gap of a halide in r²SCAN+rVV10 is typically 25 to 35% too narrow, by our tests."], "values": {"sites": {"Rb": {"Vzz_1e21_V_per_m2": -0.7, "asymmetry": 0.44, "isotope": "87Rb", "quadrupole_coupling_size_MHz": 2.26, "highest_NQR_line_MHz": 1.17}, "K1": {"Vzz_1e21_V_per_m2": -0.37, "asymmetry": 0.17, "isotope": "39K", "quadrupole_coupling_size_MHz": 0.539, "highest_NQR_line_MHz": 0.271}, "K2": {"Vzz_1e21_V_per_m2": -0.22, "asymmetry": 0.71, "isotope": "39K", "quadrupole_coupling_size_MHz": 0.322, "highest_NQR_line_MHz": 0.174}, "In": {"Vzz_1e21_V_per_m2": -0.57, "asymmetry": 0.17, "isotope": "115In", "quadrupole_coupling_size_MHz": 10.7, "highest_NQR_line_MHz": 1.78}, "Br1": {"Vzz_1e21_V_per_m2": 0.22, "asymmetry": 0.74, "Vzz_axis": "at 16° to its shortest bond (to K)", "isotope": "79Br", "quadrupole_coupling_size_MHz": 1.67, "highest_NQR_line_MHz": 0.908}, "Br2": {"Vzz_1e21_V_per_m2": 3.68, "asymmetry": 0.02, "Vzz_axis": "along its bonds to In and K", "isotope": "79Br", "quadrupole_coupling_size_MHz": 27.4, "highest_NQR_line_MHz": 13.7}, "Br3": {"Vzz_1e21_V_per_m2": -3.71, "asymmetry": 0.18, "Vzz_axis": "along its bonds to K and Rb", "isotope": "79Br", "quadrupole_coupling_size_MHz": 27.7, "highest_NQR_line_MHz": 13.9}}}, "structure": {"cell": {"a": 20.531, "b": 4.69, "c": 9.425, "beta": 103.85}, "sites": [["Rb", "4i", 0.3347, 0, 0.1701], ["K", "2a", 0, 0, 0], ["K", "4i", 0.3333, 0, 0.6667], ["In", "2c", 0, 0, 0.5], ["Br", "4i", 0.164, 0, 0.0897], ["Br", "4i", 0.1671, 0, 0.5729], ["Br", "4i", 0.4964, 0, 0.7506]], "relaxed_in": "r²SCAN+rVV10", "starting_structure": "a calculated one from the Alexandria database"}, "ground_state": {"method": "r²SCAN+rVV10", "program": "dft", "energy_above_hull_meV_per_atom": 21, "magnetic_order": "none"}, "notes_on_the_results": {"notes": ["By Löwdin's projections, Br1's p orbital along the axis of Vzz holds 1.93 electrons, and the two across it 1.93 each on average; Br2's p orbital along the axis of Vzz holds 1.86 electrons, and the two across it 1.93 each on average; Br3's p orbital along the axis of Vzz holds 1.92 electrons, and the two across it 1.86 each on average. These counts move charge from anions to cations, so they compare only between sites with like neighbours, and to about 0.03 electron. In our tests an imbalance of under 0.2 electron followed the gradient poorly."]}, "run_times": {"this_property": ["r²SCAN+rVV10 single point with electric field gradients (12 atoms, 96 k-points): 6 s on 16 vCPUs (AMD EPYC).", "r²SCAN+rVV10 single point (12 atoms, 96 k-points): 22 s on 16 vCPUs (Intel Xeon).", "Together these used 7.5 vCPU-minutes."]}}